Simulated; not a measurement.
{"formula": "La2Rh4PdSb3", "space_group": "P-4m2", "property": "electric field gradients and quadrupole couplings", "method": {"name": "r²SCAN", "program": "our DFT code", "known_error": "In our tests on 74 crystals, 83 quadrupole couplings of various elements lay typically 10% from the measured ones, and within 25% four times in five, though small ones can be far off."}, "notes": ["The gradients are for atoms at rest. Vzz is the tensor's principal value of largest size. A coupling is the size of eQVzz/h, for the isotope's tabulated quadrupole moment Q (Stone, IAEA, INDC(NDS)-0833, 2021). A site's number counts its element's sites in the structure's order.", "Spin–orbit coupling is left out, which can move the gradients at and beside Sb. In our tests it moved some heavy elements' by next to nothing, and Bi's in Bi₂Se₃ by over half.", "The gradient at Pd is what is left of large parts that cancel. In our repeats of gradients over 0.3 × 10²¹ V/m² that passed our other checks, our DFT code's and VASP's sizes differed by over a quarter at 3 of 36 sites of Pd and 12 of 55 of Pt."], "caution": "Some of these results are doubtful; see the notes after them.", "values": {"sites": {"La": {"Vzz_1e21_V_per_m2": 5.11, "asymmetry": 0.23, "isotope": "139La", "quadrupole_coupling_size_MHz": 25.4, "highest_NQR_line_MHz": 5.42}, "Rh1": {"Vzz_1e21_V_per_m2": -2.02, "asymmetry": 0.0}, "Rh2": {"Vzz_1e21_V_per_m2": -1.47, "asymmetry": 0.0}, "Rh3": {"Vzz_1e21_V_per_m2": 3.49, "asymmetry": 0.26}, "Pd": {"Vzz_1e21_V_per_m2": 1.11, "asymmetry": 0.0, "isotope": "105Pd", "quadrupole_coupling_size_MHz": 17.7, "highest_NQR_line_MHz": 5.32}, "Sb1": {"Vzz_1e21_V_per_m2": -5.7, "asymmetry": 0.0, "Vzz_axis": "along c", "isotope": "121Sb", "quadrupole_coupling_size_MHz": 74.8, "highest_NQR_line_MHz": 22.4}, "Sb2": {"Vzz_1e21_V_per_m2": -8.98, "asymmetry": 0.23, "Vzz_axis": "along c (towards a neighbouring Rh)", "isotope": "121Sb", "quadrupole_coupling_size_MHz": 118, "highest_NQR_line_MHz": 35.0}}}, "structure": {"cell": {"a": 4.325, "c": 11.203}, "sites": [["La", "2g", 0, 0.5, 0.2674], ["Rh", "1a", 0, 0, 0], ["Rh", "1b", 0.5, 0.5, 0], ["Rh", "2g", 0, 0.5, 0.642], ["Pd", "1c", 0.5, 0.5, 0.5], ["Sb", "1d", 0, 0, 0.5], ["Sb", "2g", 0, 0.5, 0.8687]], "relaxed_in": "r²SCAN", "starting_structure": "a calculated one from the Alexandria database"}, "ground_state": {"method": "r²SCAN", "program": "our DFT code", "energy_above_hull_meV_per_atom": 19, "magnetic_order": "none"}, "notes_on_the_results": {"notes": ["By Löwdin's projections, Sb1's p orbital along the axis of Vzz holds 1.15 electrons, and the two across it 1.16 each on average; Sb2's p orbital along the axis of Vzz holds 1.15 electrons, and the two across it 1.13 each on average. These counts move charge from anions to cations, so they compare only between sites with like neighbours, and to about 0.03 electron. In our tests an imbalance of under 0.2 electron followed the gradient poorly.", "At La, Rh1, Rh2, Rh3 and Pd, a coarser mesh of k-points may change the gradient by up to a quarter, or by 0.04 × 10²¹ V/m² where it is small."]}, "run_times": {"this_property": ["Our DFT code, r²SCAN single point with electric field gradients, 2 runs (10 atoms): 20 s (968 k-points) and 36 s (1,960 k-points) on 16 vCPUs (AMD EPYC).", "Our DFT code, r²SCAN single point (10 atoms, 384 k-points): 45 s on 4 vCPUs (AMD EPYC).", "Together these used 18 vCPU-minutes."]}}